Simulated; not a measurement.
{"formula": "Ca2PtSi2", "space_group": "C2/m", "property": "plasma frequency and Fermi velocity", "method": {"name": "r²SCAN", "program": "The DFT code and BoltzTraP2 26.3.1", "known_error": "In our tests on 28 metals, its plasma frequencies missed the measured ones by 13% in the median and were mostly too high, most of all in the magnets Fe and FeSn, at 1.7 and 2.6 times the measured."}, "notes": ["BoltzTraP2 interpolated the bands from 264 irreducible k-points. The sums over the Fermi surface are at 300 K, without spin–orbit coupling. The plasma frequency is Drude's, unscreened. All electrons are taken to have one mean free path λ, which isn't calculated. Correlations that make electrons heavier are left out."], "caution": "The crystal's structure or ground state is in some doubt; see the notes after the results.", "structure": {"cell": {"a": 11.377, "b": 4.312, "c": 8.922, "beta": 107.79}, "sites": [["Ca", "4i", 0.1064, 0, 0.3934], ["Ca", "4i", 0.1403, 0, 0.9984], ["Pt", "4i", 0.2337, 0, 0.7352], ["Si", "4i", 0.3721, 0, 0.2857], ["Si", "4i", 0.4601, 0, 0.8487]], "relaxed_in": "r²SCAN", "starting_structure": "a calculated one from the Alexandria database"}, "values": {"plasma_frequency_eV": 3.22, "rms_fermi_velocity_1e5_m_per_s": 4.6, "resistivity_times_mean_free_path_1e-16_ohm_m2": 23.7, "lowest_plasma_frequency_eV": 1.87, "highest_plasma_frequency_eV": 4.0, "resistivity_times_mean_free_path_along_best_axis_1e-16_ohm_m2": 16.3, "resistivity_times_mean_free_path_along_worst_axis_1e-16_ohm_m2": 51.1}, "ground_state": {"method": "r²SCAN", "program": "dft", "energy_above_hull_meV_per_atom": 100, "magnetic_order": "none"}, "notes_on_the_results": {"notes": ["The plasma frequency is 4.00 eV along b, 3.40 at 9° from a and 1.87 at 9° from the normal to the ab plane, with a root mean square of 3.22. On their own k-mesh, these sums have 0.39 states per eV and atom at the Fermi level.", "The resistivity times λ is 16.3 × 10⁻¹⁶ Ω m² along b, 21.7 at 13° from a and 51.1 at 13° from the normal to the ab plane, with a harmonic mean of 23.7.", "The remaining notes are on the crystal's structure and ground state.", "Another structure of this formula, one from OQMD in space group C2/m too but with its atoms arranged differently, lies 66 meV per atom below the crystal."]}, "run_times": {"this_property": ["r²SCAN single point with band energies, 3 runs (10 atoms, 240 k-points): from 8 s (bands at 264 k-points) to 27 s (bands at 320 k-points) on 16 vCPUs, summing to 53 s.", "BoltzTraP2, band interpolation and Boltzmann transport, 2 runs (10 atoms): 3 s (5 bands, 128 irreducible k-points) and 3 s (6 bands, 264 irreducible k-points) on 4 vCPUs (AMD EPYC).", "Together these used 15 vCPU-minutes."]}}